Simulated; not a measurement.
{"formula": "PbO", "space_group": "P4/nmm", "property": "a calculation that gave no result", "of": {"calculation": "a search for hops in a learned potential", "settings": {"ion": "O", "by": "interstitial"}}, "method": {"name": "a search for hops in a learned potential, for the crystal as relaxed in r²SCAN+rVV10", "program": "UPET 0.3.1, and the DFT code"}, "notes": ["The remaining notes are on the crystal's structure and ground state.", "The gap in r²SCAN+rVV10 is typically 20 to 30% too narrow, by our tests."], "structure": {"origin_choice": 2, "cell": {"a": 3.979, "c": 5.012}, "sites": [["Pb", "2c", 0.25, 0.25, 0.2363], ["O", "2a", 0.75, 0.25, 0]], "relaxed_in": "r²SCAN+rVV10", "starting_structure": "a measured one from the Crystallography Open Database"}, "ground_state": {"method": "r²SCAN+rVV10", "program": "dft", "energy_above_hull_meV_per_atom": 0, "magnetic_order": "none"}, "notes_on_the_results": {"notes": ["No barrier is given for interstitial O, since the search in the learned potential failed to reach the saddle of a hop that may decide the barrier, and a second search, in PET-OMat, gave no sound path either. So DFT had no sound path to calculate. The search ran in the learned potential PET-MAD, in a supercell of 64 atoms that repeats every 11.3 Å, with the crystal's lattice held. The interstitial and its saddles were then relaxed again in a cell of 320 atoms (20.1 Å), whose energies are given. The potential has no notion of charge. The interstitial is at (0.25, 0.25, 0.56), with 1 Pb at 2.00 Å. Energies are counted from the interstitial's lowest form. The lowest hops are one of 2.87 Å, with its saddle at 0.90 eV in the smaller cell; one in which 2 atoms move together, by 2.96 and 2.96 Å, at 1.57 eV (2.03 in the smaller cell); one in which 2 atoms move together, by 3.45 and 3.45 Å, at 1.69 eV (2.13 in the smaller cell); one in which 2 atoms move together, by 2.96 and 2.95 Å, at 1.75 eV in the smaller cell. A saddle that is given only for the smaller cell couldn't be followed into the larger. Of 12 candidate hops, 4 were followed to a saddle. As the potential relaxes them, without DFT, the hops that it followed to a saddle cross the crystal in the ab plane at 0.90 eV, which is at best an upper limit. That figure doesn't count as a value. Halfway along, and roughly relaxed by the potential in the smaller cell, one hop whose saddle wasn't reached lies at 1.14 eV. The search broke down there, so that is no result. Its band had its highest image at 1.81 eV when given up, which is no result either. The search was then repeated with PET-OMat as the potential. As the potential relaxes them, without DFT, the hops that it followed to a saddle cross the crystal in the ab plane at 0.61 eV, which is at best an upper limit. That figure doesn't count as a value. Halfway along, and roughly relaxed by the potential in the smaller cell, one hop whose saddle wasn't reached lies at 0.41 eV. The search broke down there, so that is no result. Its band had its highest image at 3.33 eV when given up, which is no result either. Every barrier, place, length and energy here, but the perfect crystal's, comes from structures that the learned potential relaxed and DFT didn't. Fixed settings of the search for hops, unless a run says otherwise: BFGS relaxes the defect's forms to 0.015 eV/Å or for 150 steps, whichever comes first. A band starts with 5 to 9 images between its ends, and has springs of 1 eV/Å² and the improved tangent. FIRE moves it to 0.3 eV/Å or for 25 steps, and then, with its top image climbing and looser limits for the others, to 0.04 eV/Å or for 80 steps. A band that passes a resting place is split there. A top image that hasn't settled is then moved on its own, by BFGS. A hop is given up if its ends relax to other places, if over 0.12 eV/Å is left on its top image, or if an atom jumps over 2.2 Å between images. In a larger cell BFGS relaxes each form and saddle to 0.01 eV/Å or for 110 steps, with a saddle kept from moving along its band. Any band still running 120 minutes into the search is stopped, and so is any relaxation at 180 minutes. Within one search, any second potential only recalculates the energies, with no atom moved, and its figures aren't given here."]}, "run_times": {"this_calculation": ["The learned potential PET-MAD, relaxations and nudged elastic bands for an interstitial's hops (65 atoms, at least 4 paths, minima and saddles relaxed again with 321 atoms): 27 min on 16 vCPUs (AMD EPYC).", "The learned potential PET-OMat, relaxations and nudged elastic bands for an interstitial's hops (65 atoms, at least 6 paths, minima and saddles relaxed again with 321 atoms): 22 min on 16 vCPUs (AMD EPYC).", "Together these used 13 vCPU-hours."]}}